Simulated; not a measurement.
{"subject": "a clean grain boundary", "material": "Ta (bcc)", "boundary": "Σ33 (118)[1-10] symmetric tilt boundary", "method": "Plane-wave PAW DFT in our DFT code, at 0 K, without vibrations or spin–orbit coupling. The cell is a periodic bicrystal of 62 atoms, with two equivalent boundaries about 13 Å apart. r²SCAN relaxed its atoms (to 0.01 eV/Å, from a shaken start in place of the program's test for saddles) and its third vector, with the other two held at r²SCAN's bulk lattice. The boundary's energy is the bicrystal's excess over the perfect crystal, on the same k-points in the plane. The work of separation is the energy to part one boundary into two faces in the same repeat, so it has no plastic work and no larger reconstruction. The faces are as the cut leaves them, and may keep part of the boundary. r²SCAN relaxed the faces on a coarser mesh, and their energy is on the bicrystal's. The values in PBEsol and RPBE are single points on r²SCAN's structures, scaled evenly to each method's own bulk volume. The bicrystal's mesh has 80 k-points, a Gaussian smearing of 0.15 eV is extrapolated to none, and the smooth cutoff's middle is 450 eV in r²SCAN, 450 eV in PBEsol and 450 eV in RPBE. The search for lower electronic states was on for these energies.", "search": "Potentials only proposed the structures. 1,164 trials, many with annealing, varied the grains' slide and the boundary's number of atoms, in repeats of up to 2 coincidence cells. Most ran on the learned potential NEP89, and the learned potential PET-MAD ranked the best. The first two searches, which were independent, ended on the same energy. r²SCAN relaxed 4 candidates, and this is the lowest that ended soundly, or the simplest within 0.003 J/m² plus 0.7% of it. The cut is the weakest that the potential found among 46 flat and wavy ones.", "lab_check": "This sort missed its lab check, of clean boundaries in metals. The median of three of our higher-energy boundaries stood for a polycrystal. The energies were measured hot, and ours are at 0 K. Works of separation are unchecked.", "our_tests": "These are of samples from all our crystals. Of 62 boundaries searched again, about three times as long and from other seeds, 4 fell by 3 to 5% in energy and no other by over 1%. In 30, grains 1.7 times as thick changed the energy by 1.3% on average (at most 6.5%), and the excess volume by 0.03 Å (10% of its mean). Relaxing 13 again, with no symmetry and the program's own tolerances and test for saddles, left 12 within 0.5%, while one grain of the other transformed. On six, VASP's r²SCAN was within 3% of our DFT code's in the work of separation, and in the energy within 4%, or 0.003 J/m² for a twin of 0.02.", "geometry": {"relation": "The upper grain is the lower one turned by 180° about the boundary's normal.", "disorientation_deg": 20.1, "lower_grain's_directions": {"x": "[1-10]", "y": "[44-1]"}, "r²SCAN_lattice_constants_A": [3.305, 3.305, 3.305], "in_series": ["symmetric tilt about [1-10], at 20.1° (the tilt angle, which is 0° on (001))"]}, "boundary_energy_J_m2": {"r²SCAN": 1.241, "PBEsol": 1.278, "RPBE": 1.168}, "work_of_separation_J_m2": {"r²SCAN": 4.47, "PBEsol": 4.61, "RPBE": 3.81}, "agreement": "The methods agree on the sign of the boundary's energy, and span 9% of r²SCAN's value. The methods agree on the sign of the work of separation, and span 18% of r²SCAN's value.", "r²SCAN_plain_faces": {"about": "r²SCAN relaxed the perfect crystal's slab, 14 Å thick or more and in its smallest repeat, at the flat cut on this plane that the potential found weakest. Where the grains' planes differ, it's the mean of their two slabs. The work to those faces is the work of that cleaving less the boundary's energy.", "work_of_cleaving_the_perfect_crystal_J_m2": 5.7, "work_of_separation_to_those_faces_J_m2": 4.46}, "r²SCAN_form": {"about": "A bond joins atoms within 3.99 Å. An atom is disturbed if its nearest shells, of twelve or more atoms, lie, as a root mean square, over a tenth of the shortest bond from their places in either grain. A hole's radius is the distance from its middle to the nearest nucleus. Counts are for one boundary.", "excess_volume_A3_per_A2": 0.07, "repeat_in_coincidence_cells": 1, "repeat's_area_A2": 44.4, "the_boundary's_plane_is": "no mirror or glide plane", "disturbed_atoms_per_nm2": 31.6, "net_bonds_missing_per_nm2": 0.0, "bonds_cut_in_separation_per_nm2": 60.9, "shortest_distances_A": {"bicrystal": {"Ta–Ta": 2.58}, "bulk": {"Ta–Ta": 2.86}}, "roomiest_hole's_radius_A": {"bicrystal": 2.07, "bulk": 1.85}}, "r²SCAN_sites": {"about": "The 12 most disturbed of the boundary's unlike sites, and then the bulk's.", "columns": ["element", "height_over_the_boundary_A", "in_each_repeat", "bonds", "shortest_bond_A", "mean_bond_A", "voronoi_volume_A3", "bader_charge_e"], "rows": [["Ta", -0.13, 1, 12, 2.58, 2.95, 17.3, -0.18], ["Ta", 0.63, 1, 13, 2.58, 3.03, 17.5, -0.16], ["Ta", -0.16, 1, 14, 2.74, 3.1, 19.1, 0.08], ["Ta", -0.89, 1, 13, 2.58, 3.03, 17.6, -0.13], ["Ta", 0.78, 1, 15, 2.73, 3.17, 19.1, 0.07], ["Ta", 1.4, 1, 14, 2.58, 3.09, 17.8, -0.08], ["Ta", -1.08, 1, 15, 2.73, 3.16, 19.0, 0.05], ["Ta", -1.66, 1, 14, 2.58, 3.08, 17.9, -0.05], ["Ta", 1.67, 1, 15, 2.74, 3.16, 18.8, 0.02], ["Ta", -1.96, 1, 15, 2.74, 3.16, 18.7, 0.0], ["Ta", 2.18, 1, 14, 2.6, 3.07, 18.0, 0.01], ["Ta", -2.44, 1, 14, 2.61, 3.06, 18.0, 0.03], ["Ta", "bulk", null, 14, 2.86, 3.05, 18.0, 0.0]]}, "r²SCAN_other_forms": [{"repeat_in_coincidence_cells": 1, "boundary_energy_J_m2": 1.27, "excess_volume_A3_per_A2": 0.06}, {"repeat_in_coincidence_cells": 1, "boundary_energy_J_m2": 1.338, "excess_volume_A3_per_A2": 0.12}], "r²SCAN_structure": {"about": "The relaxed bicrystal, in Cartesian Å. One boundary lies at z = 12.68, and the other at about 0.", "cell": [[4.674, 0.0, 0.0], [2.337, 9.492, 0.0], [0.0, 0.0, 25.367]], "atoms": ["Ta 2.44 1.01 0.63", "Ta 4.82 3.25 0.78", "Ta 3.26 5.61 1.40", "Ta 5.57 7.93 1.67", "Ta 0.37 0.71 2.18", "Ta 2.71 3.06 2.53", "Ta 5.38 5.32 2.97", "Ta 3.06 7.65 3.36", "Ta 2.86 0.45 3.77", "Ta 5.17 2.76 4.18", "Ta 2.94 5.06 4.57", "Ta 5.31 7.37 4.99", "Ta 0.59 0.17 5.38", "Ta 2.90 2.47 5.80", "Ta 5.24 4.77 6.20", "Ta 2.91 7.07 6.61", "Ta 5.27 9.37 7.03", "Ta 0.62 2.17 7.42", "Ta 2.93 4.48 7.84", "Ta 5.18 6.78 8.23", "Ta 2.88 9.09 8.65", "Ta 3.04 1.89 9.05", "Ta 5.35 4.21 9.45", "Ta 2.74 6.49 9.87", "Ta 5.08 8.83 10.24", "Ta 0.86 1.60 10.72", "Ta 3.22 3.94 11.03", "Ta 4.87 6.26 11.60", "Ta 2.49 8.52 11.80", "Ta 3.48 1.49 12.52", "Ta 1.15 3.69 12.56", "Ta 4.57 8.48 13.32", "Ta 2.19 6.24 13.46", "Ta 3.75 3.88 14.08", "Ta 1.44 1.56 14.35", "Ta 6.64 8.78 14.86", "Ta 4.30 6.44 15.22", "Ta 1.63 4.17 15.65", "Ta 3.95 1.84 16.05", "Ta 4.15 9.05 16.45", "Ta 1.84 6.73 16.86", "Ta 4.07 4.43 17.25", "Ta 1.70 2.13 17.67", "Ta 6.42 9.32 18.07", "Ta 4.11 7.02 18.49", "Ta 1.77 4.72 18.89", "Ta 4.10 2.42 19.29", "Ta 1.74 0.12 19.71", "Ta 6.39 7.32 20.10", "Ta 4.08 5.01 20.53", "Ta 1.83 2.71 20.92", "Ta 4.13 0.40 21.33", "Ta 3.97 7.60 21.73", "Ta 1.66 5.28 22.13", "Ta 4.28 3.00 22.55", "Ta 1.93 0.66 22.93", "Ta 6.15 7.90 23.41", "Ta 3.79 5.56 23.71", "Ta 2.15 3.24 24.29", "Ta 4.52 0.97 24.48", "Ta 3.54 8.01 25.21", "Ta 5.86 5.80 25.24"]}, "notes_on_the_results": {"doubts": ["In r²SCAN the cleaved cell is spin-polarised."]}, "run_times": ["search for the boundary's low forms, on the learned potential NEP89 (in LAMMPS) and the learned potential PET-MAD, 2 runs: 327 to 363 s each on 16 vCPUs (AMD EPYC).", "r²SCAN relaxation of the bulk, in our DFT code (1 atoms): 16 s on 16 vCPUs (AMD EPYC).", "r²SCAN relaxation of one form of the boundary, with single points of it and of the perfect crystal, in our DFT code, 4 runs (60 to 120 atoms): 324 to 1,706 s each on 16 vCPUs (AMD EPYC, AMD EPYC 9755, Intel Xeon).", "r²SCAN single points of the bicrystal and the perfect crystal, in our DFT code, 3 runs (60 to 62 atoms): 1,156 to 3,890 s each on 16 vCPUs (AMD EPYC, AMD EPYC 9755, Intel Xeon).", "search for the weakest cut, on the learned potential PET-MAD (62 atoms): 51 s on 16 vCPUs (AMD EPYC).", "r²SCAN relaxation and single point of the cleaved cell, in our DFT code, 2 runs (35 to 62 atoms): 2,185 to 6,859 s each on 16 vCPUs (Intel Xeon).", "PBEsol relaxation of the bulk, in our DFT code (1 atoms): 15 s on 16 vCPUs (AMD EPYC).", "PBEsol single points of the bicrystal and the perfect crystal, in our DFT code (62 atoms): 634 s on 16 vCPUs (Intel Xeon).", "PBEsol single point of the cleaved cell, in our DFT code (62 atoms): 793 s on 16 vCPUs (Intel Xeon).", "RPBE relaxation of the bulk, in our DFT code (1 atoms): 19 s on 16 vCPUs (AMD EPYC).", "RPBE single points of the bicrystal and the perfect crystal, in our DFT code (62 atoms): 1,236 s on 16 vCPUs (Intel Xeon).", "RPBE single point of the cleaved cell, in our DFT code (62 atoms): 1,895 s on 16 vCPUs (Intel Xeon).", "search for the perfect crystal's weakest flat cut, on the learned potential PET-MAD (35 atoms): 31 s on 8 vCPUs (AMD EPYC)."]}